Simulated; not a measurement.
{"formula": "La3BiO6", "space_group": "R-3", "property": "Seebeck coefficient against doping and temperature", "of": {"carriers": "electrons"}, "method": {"name": "Boltzmann equation at a constant relaxation time, on r²SCAN's bands with spin–orbit coupling", "program": "The DFT code and BoltzTraP2 26.3.1", "known_error": "In our only tests with gaps over 1 eV in r²SCAN, on three oxides and TiCoSb, whose gaps reach 2.2 eV, it fell short of all 14 measured coefficients, typically by a third."}, "notes": ["BoltzTraP2 interpolated the bands from 58 k-points that symmetry leaves distinct, and misses further points near the edges by about 1 meV.", "Each mass is that of one parabolic band with as many electrons and the same conductivity or Seebeck coefficient.", "The values without an axis are for grains of all orientations side by side.", "While one sign of carrier conducts, the coefficient depends on how the relaxation time changes with energy, and not on its length. The second set of values has scattering in proportion to the density of states, which in doped crystals missed measurements by more, nearly always falling short, and sometimes had the wrong sign.", "The highest power factor is sought among the dopings of 10¹⁷ to 10²¹ per cm³ that give the coefficient the carriers' own sign, and leave the Fermi level within 0.5 eV of the gap.", "Doping only moves the Fermi level in the static crystal's bands, which is crude at 10²¹ per cm³. Phonon drag and polarons are left out, and whether the crystal can be so doped or so heated isn't calculated.", "The remaining notes are on the crystal's structure and ground state.", "With spin–orbit coupling a gap in r²SCAN is usually too narrow, so it needn't be nearer the real one than the gap without."], "caution": "Some of these results are doubtful; see the notes after them.", "values": {"net_doping_per_cm3": [1e+18, 1e+19, 1e+20, 1e+21], "seebeck_coefficient_microvolt_per_K": {"300 K": [-729, -531, -332, -130], "600 K": [-749, -551, -352, -142], "900 K": [-758, -559, -360, -151]}, "seebeck_coefficient_with_scattering_by_density_of_states_microvolt_per_K": {"300 K": [-714, -516, -320, -146], "600 K": [-768, -570, -371, -169], "900 K": [-777, -579, -380, -174]}, "seebeck_coefficient_by_axis_microvolt_per_K": {"a": {"300 K": [-744, -545, -347, -146], "600 K": [-759, -561, -361, -152], "900 K": [-765, -567, -367, -159]}, "c": {"300 K": [-718, -520, -321, -117], "600 K": [-741, -542, -343, -133], "900 K": [-750, -552, -353, -144]}}, "conductivity_over_relaxation_time_1e18_per_ohm_m_s": {"300 K": [0.0022, 0.022, 0.21, 1.7], "600 K": [0.0012, 0.012, 0.12, 1.0], "900 K": [0.00088, 0.0088, 0.087, 0.75]}, "conductivity_over_relaxation_time_by_axis_1e18_per_ohm_m_s": {"a": {"300 K": [0.0014, 0.014, 0.14, 1.2], "600 K": [0.00088, 0.0087, 0.086, 0.76], "900 K": [0.00065, 0.0065, 0.064, 0.57]}, "c": {"300 K": [0.0037, 0.037, 0.36, 2.8], "600 K": [0.002, 0.02, 0.19, 1.6], "900 K": [0.0014, 0.014, 0.13, 1.1]}}, "fermi_level_above_the_conduction_band_bottom_eV": {"300 K": [-0.18, -0.12, -0.06, 0.01], "600 K": [-0.39, -0.27, -0.15, -0.02], "900 K": [-0.62, -0.44, -0.26, -0.06]}, "conductivity_mass_in_electron_masses": {"300 K": [13, 13, 13, 16], "600 K": [23, 23, 23, 27], "900 K": [32, 32, 32, 37]}, "seebeck_mass_in_electron_masses": {"300 K": [6.2, 6.2, 6.1, 5.0], "600 K": [3.6, 3.6, 3.6, 2.8], "900 K": [2.6, 2.6, 2.5, 2.1]}, "highest_power_factor_over_relaxation_time_1e10_W_per_m_K2_s": {"300 K": 3.6, "600 K": 2.5, "900 K": 1.9}, "doping_at_that_power_factor_per_cm3": {"300 K": 5e+20, "600 K": 5e+20, "900 K": 6e+20}, "seebeck_coefficient_at_that_power_factor_microvolt_per_K": {"300 K": -196, "600 K": -201, "900 K": -202}, "gap_of_these_bands_eV": 2.8}, "structure": {"cell": {"a": 10.253, "c": 11.95}, "sites": [["La", "18f", 0.0389, 0.2656, 0.2087], ["Bi", "3a", 0, 0, 0], ["Bi", "3b", 0, 0, 0.5], ["O", "18f", 0.028, 0.1879, 0.8713], ["O", "18f", 0.0287, 0.2192, 0.4045]], "relaxed_in": "r²SCAN", "starting_structure": "a calculated one from the Alexandria database"}, "ground_state": {"method": "r²SCAN", "program": "dft", "energy_above_hull_meV_per_atom": 56, "magnetic_order": "none"}, "notes_on_the_results": {"notes": ["The electrons are so heavy that they may hop rather than move in bands, which the calculation assumes.", "The bands have a gap of 2.80 eV, against a gap of 3.12 eV without spin–orbit coupling. r²SCAN puts empty f bands too low and filled ones too high, so these results would be unreliable if the narrow f bands of La lay near a band edge, which this calculation doesn't tell.", "Within 0.3 eV of their bottom, the conduction bands have minima at a point near k = (0, 0, 0.5) (2 valleys). Here k is in the reciprocal axes of the conventional cell. Valleys with a barrier of under 15 meV between them count as one.", "The remaining notes are on the crystal's structure and ground state.", "Without spin–orbit coupling, a wide gap in r²SCAN of an oxide of Bi is typically within about 10% of the measured edge of absorption."]}, "run_times": {"this_property": ["r²SCAN+SOC single point with band energies, 2 runs (20 atoms, 32 k-points): 31 s (bands at 22 k-points) and 60 s (bands at 76 k-points) on 16 vCPUs (AMD EPYC).", "BoltzTraP2, band interpolation and Boltzmann transport (20 atoms, 9 bands, 58 irreducible k-points): 5 s on 4 vCPUs (Intel Xeon).", "BoltzTraP2, band interpolation and search for valleys (20 atoms, 9 bands, 58 irreducible k-points): 2 s on 4 vCPUs (Intel Xeon).", "Together these used 25 vCPU-minutes."]}}